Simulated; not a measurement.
{"formula": "AgSn2(PO4)3", "space_group": "R-3c", "property": "elastic stiffness", "method": {"name": "r²SCAN, from the stresses under strains of about 1% with the atoms relaxed, at 0 K", "program": "dft", "known_error": "In our tests of r²SCAN on semiconductors and insulators without moments, the bulk modulus was typically 6% from the measured one (167 crystals), and the shear modulus 4%, mostly too high (57)."}, "notes": ["The constants are the independent ones, in Voigt's notation, with x along a and y in the plane of a and b.", "The first three moduli are a polycrystal's, as Hill's means of Reuss's and Voigt's bounds, and they give the sound speeds and the Debye temperature. The hydrostatic bulk modulus is a single crystal's, in the limit of zero pressure. The minimum conductivity is Cahill's estimate of what vibrations alone would carry in the same solid fully disordered, at high temperature, and isn't the crystal's.", "An elastically stable crystal can still have unstable vibrations.", "The values leave out spin–orbit coupling.", "The remaining notes are on the crystal's structure and ground state.", "r²SCAN puts Cu's and Ag's filled d levels too high, so such a compound's gap is typically 0.8 to 1.5 eV too narrow, and can close."], "structure": {"cell": {"a": 8.658, "c": 22.618}, "sites": [["Ag", "6b", 0, 0, 0], ["Sn", "12c", 0, 0, 0.147], ["P", "18e", 0.2915, 0, 0.25], ["O", "36f", 0.0232, 0.1899, 0.9114], ["O", "36f", 0.0275, 0.2089, 0.1942]], "relaxed_in": "r²SCAN", "starting_structure": "a calculated one from the Materials Cloud three-dimensional crystals database, as copied in the data set Massive Atomic Diversity"}, "values": {"bulk_modulus_GPa": 138, "shear_modulus_GPa": 57.1, "young_modulus_GPa": 151, "poisson_ratio": 0.32, "elastically_stable": true, "elastic_constants_GPa": {"C11": 224, "C12": 109, "C13": 99.9, "C33": 184, "C44": 61.7, "C14": -8.7}, "density_g_per_cm3": 4.28, "hydrostatic_bulk_modulus_GPa": 137, "bulk_modulus_bounds_GPa": [137, 139], "shear_modulus_bounds_GPa": [56.4, 57.9], "universal_anisotropy_index": 0.14, "bulk_over_shear_modulus": 2.42, "young_moduli_along_x_y_z_GPa": [150, 150, 125], "linear_compressibilities_along_x_y_z_per_TPa": [2.03, 2.03, 3.22], "longitudinal_sound_speed_km_per_s": 7.08, "transverse_sound_speed_km_per_s": 3.65, "mean_sound_speed_km_per_s": 4.09, "debye_temperature_K": 510, "minimum_lattice_thermal_conductivity_W_per_m_K": 1.4}, "ground_state": {"method": "r²SCAN", "program": "dft", "energy_above_hull_meV_per_atom": 0, "magnetic_order": "none"}, "run_times": {"this_property": ["r²SCAN relaxation in a fixed cell for the elastic constants, 5 runs (36 atoms, 50 k-points): from 10 s (2 steps) to 40 s (7 steps) on 16 vCPUs (AMD EPYC), summing to 2.6 min."]}}